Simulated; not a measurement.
{"formula": "Pd8Zn3As2", "space_group": "Cmmm", "property": "electric field gradients and quadrupole couplings", "method": {"name": "r²SCAN", "program": "dft", "known_error": "In our tests on 74 crystals, 83 quadrupole couplings of various elements lay typically 10% from the measured ones, and within 25% four times in five, though small ones can be far off."}, "notes": ["The gradients are for atoms at rest. Vzz is the tensor's principal value of largest size. A coupling is the size of eQVzz/h, for the isotope's tabulated quadrupole moment Q (Stone, IAEA, INDC(NDS)-0833, 2021). A site's number counts its element's sites in the structure's order."], "caution": "Some of these results are doubtful; see the notes after them.", "values": {"sites": {"Pd1": {"Vzz_1e21_V_per_m2": null}, "Pd2": {"Vzz_1e21_V_per_m2": null}, "Pd3": {"Vzz_1e21_V_per_m2": null}, "Zn1": {"Vzz_1e21_V_per_m2": 2.31, "asymmetry": 0.25, "isotope": "67Zn", "quadrupole_coupling_size_MHz": 6.81, "highest_NQR_line_MHz": 2.02}, "Zn2": {"Vzz_1e21_V_per_m2": -2.73, "asymmetry": 0.53, "isotope": "67Zn", "quadrupole_coupling_size_MHz": 8.06, "highest_NQR_line_MHz": 2.3}, "As": {"Vzz_1e21_V_per_m2": 4.38, "asymmetry": 0.61, "Vzz_axis": "along a", "isotope": "75As", "quadrupole_coupling_size_MHz": 32.9, "highest_NQR_line_MHz": 17.5}}}, "structure": {"cell": {"a": 7.269, "b": 13.173, "c": 4.244}, "sites": [["Pd", "4i", 0, 0.1682, 0], ["Pd", "4i", 0, 0.3865, 0], ["Pd", "8q", 0.2252, 0.1183, 0.5], ["Zn", "2c", 0.5, 0, 0.5], ["Zn", "4g", 0.1918, 0, 0], ["As", "4j", 0, 0.2679, 0.5]], "relaxed_in": "r²SCAN", "starting_structure": "a calculated one from the Alexandria database"}, "ground_state": {"method": "r²SCAN", "program": "dft", "energy_above_hull_meV_per_atom": 77, "magnetic_order": "none"}, "notes_on_the_results": {"notes": ["In 10²¹ V/m², Vzz comes out as +2.08 (asymmetry 0.51) at Pd1, +1.37 (asymmetry 0.45) at Pd2 and +4.86 (asymmetry 0.30) at Pd3. That isn't given as a value, since it's what is left of large parts that cancel, on which our codes have disagreed.", "By Löwdin's projections, As's p orbital along the axis of Vzz holds 1.13 electrons, and the two across it 1.22 each on average. These counts move charge from anions to cations, so they compare only between sites with like neighbours, and to about 0.03 electron. In our tests an imbalance of under 0.2 electron followed the gradient poorly.", "At Zn1 and Zn2, a coarser mesh of k-points may change the gradient by up to a quarter, or by 0.04 × 10²¹ V/m² where it is small."]}, "run_times": {"this_property": ["r²SCAN single point with electric field gradients, 2 runs (13 atoms): 6 s (480 k-points) and 27 s (960 k-points) on 16 vCPUs.", "r²SCAN single point (13 atoms, 480 k-points): 22 s on 16 vCPUs (Intel Xeon).", "Together these used 15 vCPU-minutes."]}}